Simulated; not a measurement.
{"series": "Reduction of M(III) with 1 × malonate, at a net charge of +1, to M(II), with no proton", "what_changes": "the element M", "about": "These values are gathered from the members' own records, and the series may have further members that aren't given here. A pair of members is compared in the methods that have both. The methods disagree on it if two put it in opposite orders, each by more than any stated margin, and it's otherwise too close to tell if one is within that margin. Signs are counted likewise. A percentage is null where the mean size is within the margin. Agreement between methods doesn't show that they're right.", "quantities": [{"quantity": "standard potential against the hydrogen electrode, in V, with 12 outer waters", "methods_and_checks": ["Single points in def2-TZVPD and SMD water, with any CCSD(T) in a local approximation (DLPNO) and near its basis limit, on B3LYP-D4's structures and vibrations of the lowest forms that a learned potential proposed, at 25 °C. Any CCSD(T) has ωB97M-V's outer waters. All methods share their arrangements, which scatter by about 6 kJ/mol a solute, so small differences between members may be chance. Against 76 potentials that were measured, or follow from measured constants, ωB97M-V's values with 12 outer waters were 0.20 V off on average (34% of their mean size), with a mean error of +0.12. The other methods' average misses were: PBE0-D3(BJ) 0.19, r²SCAN-D4 0.31, CCSD(T) 0.08 (on 12). Between like-charged cases that differ only in the ion or the ligand, the 104 changes were off by 35% of their measured mean size, and 96% of the 83 of 0.2 V or more had the right sign. Within one oxidation state, the 46 changes were off by 14% of their measured mean size, and 100% of the 35 of 0.2 V or more had the right sign. The check of ωB97M-V, whose marks were 0.3 V, 50% and 85%, was passed."], "members": [{"member": "Fe", "note": "[Fe(C₃H₂O₄)(H₂O)₄]⁺ + e⁻ ⇌ [Fe(C₃H₂O₄)(H₂O)₄].", "ωB97M-V": 0.6, "PBE0-D3(BJ)": 0.47, "r²SCAN-D4": -0.07}, {"member": "Co", "note": "[Co(C₃H₂O₄)(H₂O)₄]⁺ + e⁻ ⇌ [Co(C₃H₂O₄)(H₂O)₄]. Its record lists a doubt.", "ωB97M-V": 1.31, "PBE0-D3(BJ)": 1.53, "r²SCAN-D4": 0.55}, {"member": "Ru", "note": "[Ru(C₃H₂O₄)(H₂O)₄]⁺ + e⁻ ⇌ [Ru(C₃H₂O₄)(H₂O)₄].", "ωB97M-V": 0.04, "PBE0-D3(BJ)": -0.14, "r²SCAN-D4": -0.47}], "agreement": {"margin": 0.05, "all methods": {"on_each_member's_sign": {"agree": 1, "disagree": 1, "too_close_to_tell": 1}, "on_each_pair's_order": {"agree": 3, "disagree": 0}}, "PBE0-D3(BJ) against ωB97M-V": {"on_each_member's_sign": {"agree": 2, "disagree": 0, "too_close_to_tell": 1}, "on_each_pair's_order": {"agree": 3, "disagree": 0}, "mean_difference": -0.03, "mean_absolute_difference_as_percent_of_the_mean_size": 27.2, "mean_absolute_difference_in_changes_between_members_as_percent_of_their_mean_size": 31.5}, "r²SCAN-D4 against ωB97M-V": {"on_each_member's_sign": {"agree": 1, "disagree": 1, "too_close_to_tell": 1}, "on_each_pair's_order": {"agree": 3, "disagree": 0}, "mean_difference": -0.647, "mean_absolute_difference_as_percent_of_the_mean_size": 99.5, "mean_absolute_difference_in_changes_between_members_as_percent_of_their_mean_size": 19.7}}}, {"quantity": "standard potential against the hydrogen electrode, in V, with no outer waters", "methods_and_checks": ["Single points in def2-TZVPD and SMD water, with any CCSD(T) in a local approximation (DLPNO) and near its basis limit, on B3LYP-D4's structures and vibrations of the lowest forms that a learned potential proposed, at 25 °C. Each species' form was chosen by ωB97M-V, allowing for outer waters, and so needn't be its lowest without them, or in another method. Against 76 potentials that were measured, or follow from measured constants, ωB97M-V's values with no outer waters were 0.47 V off on average (83% of their mean size), with a mean error of +0.43. The other methods' average misses were: PBE0-D3(BJ) 0.36, r²SCAN-D4 0.27, LC-ωPBE-D3(BJ) 0.44, CCSD(T) 0.29 (on 12). Between like-charged cases that differ only in the ion or the ligand, the 104 changes were off by 29% of their measured mean size, and 99% of the 83 of 0.2 V or more had the right sign. Within one oxidation state, the 46 changes were off by 18% of their measured mean size, and 100% of the 35 of 0.2 V or more had the right sign. The check of ωB97M-V, whose marks were 0.3 V, 50% and 85%, was missed."], "members": [{"member": "Fe", "note": "[Fe(C₃H₂O₄)(H₂O)₄]⁺ + e⁻ ⇌ [Fe(C₃H₂O₄)(H₂O)₄].", "ωB97M-V": 1.07, "PBE0-D3(BJ)": 0.73, "r²SCAN-D4": 0.22, "LC-ωPBE-D3(BJ)": 1.04}, {"member": "Co", "note": "[Co(C₃H₂O₄)(H₂O)₄]⁺ + e⁻ ⇌ [Co(C₃H₂O₄)(H₂O)₄]. Its record lists a doubt.", "ωB97M-V": 1.86, "PBE0-D3(BJ)": 1.83, "r²SCAN-D4": 0.91, "LC-ωPBE-D3(BJ)": 1.68}, {"member": "Ru", "note": "[Ru(C₃H₂O₄)(H₂O)₄]⁺ + e⁻ ⇌ [Ru(C₃H₂O₄)(H₂O)₄].", "ωB97M-V": 0.45, "PBE0-D3(BJ)": 0.09, "r²SCAN-D4": -0.19, "LC-ωPBE-D3(BJ)": 0.14}], "agreement": {"margin": 0.05, "all methods": {"on_each_member's_sign": {"agree": 2, "disagree": 1}, "on_each_pair's_order": {"agree": 3, "disagree": 0}}, "PBE0-D3(BJ) against ωB97M-V": {"on_each_member's_sign": {"agree": 3, "disagree": 0}, "on_each_pair's_order": {"agree": 3, "disagree": 0}, "mean_difference": -0.243, "mean_absolute_difference_as_percent_of_the_mean_size": 21.6, "mean_absolute_difference_in_changes_between_members_as_percent_of_their_mean_size": 23.4}, "r²SCAN-D4 against ωB97M-V": {"on_each_member's_sign": {"agree": 2, "disagree": 1}, "on_each_pair's_order": {"agree": 3, "disagree": 0}, "mean_difference": -0.813, "mean_absolute_difference_as_percent_of_the_mean_size": 72.2, "mean_absolute_difference_in_changes_between_members_as_percent_of_their_mean_size": 22.0}, "LC-ωPBE-D3(BJ) against ωB97M-V": {"on_each_member's_sign": {"agree": 3, "disagree": 0}, "on_each_pair's_order": {"agree": 3, "disagree": 0}, "mean_difference": -0.173, "mean_absolute_difference_as_percent_of_the_mean_size": 15.4, "mean_absolute_difference_in_changes_between_members_as_percent_of_their_mean_size": 19.9}}}]}